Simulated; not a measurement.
{"formula": "SrCoZn3", "space_group": "Pm-3m", "property": "plasma frequency and Fermi velocity", "method": {"name": "r²SCAN", "program": "The DFT code and BoltzTraP2 26.3.1", "known_error": "In our tests on 28 metals, its plasma frequencies missed the measured ones by 13% in the median and were mostly too high, most of all in the magnets Fe and FeSn, at 1.7 and 2.6 times the measured."}, "notes": ["BoltzTraP2 interpolated the bands from 45 irreducible k-points. The sums over the Fermi surface are at 300 K, without spin–orbit coupling. The plasma frequency is Drude's, unscreened. All electrons are taken to have one mean free path λ, which isn't calculated. Correlations that make electrons heavier are left out.", "These are the figures of the magnetic order that is given, and can change much with that order.", "The remaining notes are on the crystal's structure and ground state.", "r²SCAN puts the magnetic metals Cr, Fe and Co too low in energy beside many of their compounds, so one that has been made can seem unstable, most of all where that element is among its competing phases."], "caution": "The crystal's structure or ground state is in some doubt; see the notes after the results.", "values": {"plasma_frequency_eV": 3.35, "rms_fermi_velocity_1e5_m_per_s": 4.32, "resistivity_times_mean_free_path_1e-16_ohm_m2": 20.5}, "structure": {"cell": {"a": 4.634}, "sites": [["Sr", "1a", 0, 0, 0], ["Co", "1b", 0.5, 0.5, 0.5], ["Zn", "3c", 0, 0.5, 0.5]], "relaxed_in": "r²SCAN", "starting_structure": "a calculated one from the Alexandria database"}, "ground_state": {"method": "r²SCAN", "program": "dft", "energy_above_hull_meV_per_atom": 126, "magnetic_order": "antiferromagnetic"}, "notes_on_the_results": {"notes": ["On their own k-mesh, these sums have 0.46 states per eV and atom at the Fermi level.", "The remaining notes are on the crystal's structure and ground state.", "Only some starts reach its moments, and DFT often gives such a metal moments that the real one lacks, so this one's may not be real."]}, "run_times": {"this_property": ["r²SCAN single point with band energies (10 atoms, 432 k-points, bands at 20 k-points, spin-polarised): 20 s on 4 vCPUs (AMD EPYC).", "r²SCAN single point with band energies, 2 runs (10 atoms, 432 k-points, spin-polarised): 12 s (bands at 45 k-points) and 44 s (bands at 320 k-points) on 16 vCPUs (AMD EPYC).", "BoltzTraP2, band interpolation and Boltzmann transport, 2 runs (10 atoms, 6 bands): 6 s (20 irreducible k-points) and 6 s (45 irreducible k-points) on 4 vCPUs (Intel Xeon).", "Together these used 17 vCPU-minutes."]}}